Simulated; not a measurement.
{"formula": "La2MgIn", "space_group": "Fm-3m", "property": "relaxed structure and formation energy", "method": {"name": "r²SCAN", "program": "dft", "known_error": "On alloys and other crystals with few anions or none in our tests, it missed measured formation enthalpies by 0.05 eV per atom and volumes by 1.5% on average. Its competing phases and elements may have used one too. Put on one zero, their energies agreed within 0.13 meV per atom in nine of ten, but about one magnetic run in fifty ended in another state."}, "notes": ["A learned potential took the relaxation's first steps, and DFT finished it. No distortion of lower symmetry was looked for, except any that an order of spins or orbitals brings, so the crystal may be unstable against one.", "The hull is built from a list of measured and predicted phases of these elements, in the same method. Most of those were relaxed by a learned potential and then loosely by DFT, which in a few left the potential's cell as it was.", "The states at the Fermi level are averaged over about 0.1 eV.", "The formation energy is relative to double hcp La, hcp Mg and tetragonal In.", "Our list of phases has no other structure of this formula, so none was compared."], "values": {"formation_energy_eV_per_atom": -0.412, "energy_above_hull_meV_per_atom": 11, "cohesive_energy_eV_per_atom": 3.41, "band_gap_eV": 0.0, "states_at_fermi_level_per_eV_per_atom": 0.85, "unenhanced_sommerfeld_coefficient_mJ_per_K2_per_mol_of_atoms": 2.01, "density_g_per_cm3": 5.56, "volume_Å3_per_atom": 31.11, "magnetic_order": "none", "dimensions_of_bonding": 3, "is_polar": false, "nearest_neighbours_Å": {"La–In": 3.43, "La–Mg": 3.43}, "neighbours": {"La": "4 In at 3.43 Å, 4 Mg at 3.43 Å and 6 La at 3.96 Å", "Mg": "8 La at 3.43 Å [cube]", "In": "8 La at 3.43 Å [cube]"}, "shortest_distances_of_other_pairs_Å": {"Mg–In": 3.96}, "lowest_mixture_of_other_formulas": [{"formula": "LaMgIn", "space_group": "P-62m", "share_of_atoms": 0.45, "formation_energy_eV_per_atom": -0.542, "structure_is_by_analogy": true}, {"formula": "La3In", "space_group": "P6_3/mmc", "share_of_atoms": 0.4, "formation_energy_eV_per_atom": -0.392, "structure_is_by_analogy": true}, {"formula": "LaMg2", "space_group": "Fd-3m", "share_of_atoms": 0.15, "formation_energy_eV_per_atom": -0.15, "structure_is_by_analogy": true}], "energy_above_that_mixture_meV_per_atom": 11}, "structure": {"cell": {"a": 7.925}, "sites": [["La", "8c", 0.25, 0.25, 0.25], ["Mg", "4a", 0, 0, 0], ["In", "4b", 0.5, 0.5, 0.5]], "relaxed_in": "r²SCAN", "before_relaxation": {"source": "a calculated one from the Open Quantum Materials Database", "space_group": "Fm-3m", "cell": {"a": 7.89}, "sites": [["La", "8c", 0.25, 0.25, 0.25], ["Mg", "4a", 0, 0, 0], ["In", "4b", 0.5, 0.5, 0.5]]}}, "notes_on_the_results": {"notes": ["The La₃In in the mixture lies 6 meV per atom below a measured form, which is in space group Pm-3m (COD 1538828).", "The relaxed crystal is itself among the listed phases, one built by analogy with a form of Pr₂MgIn.", "No lower state came from starting with parallel or opposed spins."]}, "run_times": {"relaxation_and_ground_state": ["The learned potential PET-MAD, first guess at the structure, which DFT may not use (4 atoms): 10 s on 4 vCPUs (AMD EPYC).", "r²SCAN single point, 9 runs: from 5 s (4 atoms, 7×7×7 k-mesh, light settings) to 20 s (8 atoms, 216 k-points, spin-polarised, light settings) on 4 vCPUs (AMD EPYC), summing to 88 s.", "r²SCAN relaxation, 2 runs (4 atoms, 4 steps): 10 s (7×7×7 k-mesh) and 17 s (12×12×12 k-mesh) on 4 vCPUs (AMD EPYC).", "r²SCAN single point with band energies (4 atoms, 7×7×7 k-mesh, bands at 72 k-points): 8 s on 4 vCPUs (AMD EPYC).", "Together these used 8.9 vCPU-minutes."]}}